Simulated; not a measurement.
{"formula": "BaPt2Sn2", "space_group": "P2_1/m", "property": "plasma frequency and Fermi velocity", "method": {"name": "r²SCAN", "program": "The DFT code and BoltzTraP2 26.3.1", "known_error": "In our tests on 28 metals, its plasma frequencies missed the measured ones by 13% in the median and were mostly too high, most of all in the magnets Fe and FeSn, at 1.7 and 2.6 times the measured."}, "notes": ["BoltzTraP2 interpolated the bands from 646 irreducible k-points. The sums over the Fermi surface are at 300 K, without spin–orbit coupling. The plasma frequency is Drude's, unscreened. All electrons are taken to have one mean free path λ, which isn't calculated. Correlations that make electrons heavier are left out."], "structure": {"cell": {"a": 4.856, "b": 4.75, "c": 10.528, "beta": 92.37}, "sites": [["Ba", "2e", 0.2362, 0.25, 0.2469], ["Pt", "2e", 0.266, 0.25, 0.6259], ["Pt", "2e", 0.8168, 0.25, 0.0048], ["Sn", "2e", 0.3024, 0.25, 0.8866], ["Sn", "2e", 0.7549, 0.25, 0.5009]], "relaxed_in": "r²SCAN", "starting_structure": "a calculated one from the Open Quantum Materials Database"}, "values": {"plasma_frequency_eV": 3.79, "rms_fermi_velocity_1e5_m_per_s": 5.58, "resistivity_times_mean_free_path_1e-16_ohm_m2": 20.5, "lowest_plasma_frequency_eV": 2.79, "highest_plasma_frequency_eV": 4.58, "resistivity_times_mean_free_path_along_best_axis_1e-16_ohm_m2": 14.0, "resistivity_times_mean_free_path_along_worst_axis_1e-16_ohm_m2": 41.5}, "ground_state": {"method": "r²SCAN", "program": "dft", "energy_above_hull_meV_per_atom": 0, "magnetic_order": "none"}, "notes_on_the_results": {"notes": ["The plasma frequency is 4.58 eV along b, 3.80 at 4° from a and 2.79 at 4° from the normal to the ab plane, with a root mean square of 3.79. On their own k-mesh, these sums have 0.43 states per eV and atom at the Fermi level.", "The resistivity times λ is 14.0 × 10⁻¹⁶ Ω m² along b, 19.7 at 4° from a and 41.5 at 4° from the normal to the ab plane, with a harmonic mean of 20.5."]}, "run_times": {"this_property": ["r²SCAN single point with band energies, 5 runs (10 atoms, 196 k-points): from 14 s (bands at 88 k-points) to 30 s (bands at 646 k-points) on 16 vCPUs (AMD EPYC), summing to 1.7 min.", "BoltzTraP2, band interpolation and Boltzmann transport, 3 runs (10 atoms): from 3 s (7 bands, 88 irreducible k-points) to 5 s (7 bands, 646 irreducible k-points) on 4 vCPUs (AMD EPYC), summing to 12 s.", "Together these used 27 vCPU-minutes."]}}